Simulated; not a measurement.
{"formula": "Mg2FeTeO6", "space_group": "P1", "property": "effective masses", "method": {"name": "r²SCAN+U without spin–orbit coupling or phonons, as the bare bands' conductivity masses, averaged over each edge's carriers at 300 K", "program": "The DFT code and BoltzTraP2 26.3.1"}, "notes": ["A carrier's mass is the harmonic mean over directions.", "The distance to the next band is the least at one k-point, among the states within 0.1 eV of the edge.", "The moments are held in their order, which a real crystal may have lost at 300 K. Another order, even of nearly the same energy, can halve or double a heavy mass.", "Values are capped at 50 mₑ. A heavier mass is only rough, and the interpolation's noise can make it far too light.", "These masses can depend strongly on the U, and with the same U two codes differed by a quarter in one of our tests. Real carriers in such a crystal may hop as small polarons, which are left out.", "The remaining notes are on the crystal's structure and ground state.", "In our tests on oxides, the gap in r²SCAN with a U missed measured ones by 0.5 eV on average, and was about as often too wide as too narrow.", "r²SCAN+U can choose the wrong magnetic order, or give one to a crystal that really has none."], "caution": "Some of these results are doubtful; see the notes after them.", "values": {"electron_mass_mₑ": 0.45, "electron_masses_by_direction_mₑ": {"at 7° from [011]": 0.42, "at 15° from [11−1]": 0.45, "at 22° from the normal to the bc plane": 0.47}, "electron_density_of_states_mass_mₑ": 0.43, "effective_density_of_conduction_states_at_300_K_per_cm3": 7.2e+18, "distance_to_the_next_conduction_band_of_its_spin_eV": 1.21, "hole_mass_mₑ": "over 50", "hole_masses_by_direction_mₑ": {"at 15° from the normal to the ac plane": 30, "at 16° from a": "over 50", "at 22° from the normal to the ab plane": "over 50"}, "hole_density_of_states_mass_mₑ": 26, "effective_density_of_valence_states_at_300_K_per_cm3": 3.2e+21, "distance_to_the_next_valence_band_of_its_spin_eV": 1.19}, "structure": {"cell": {"a": 5.156, "b": 5.18, "c": 5.507, "alpha": 117.1, "beta": 91.07, "gamma": 119.43}, "sites": [["Mg", "1a", 0, 0, 0], ["Mg", "1a", 0.4911, 0.9807, 0.4755], ["Fe", "1a", 0.2818, 0.5599, 0.8455], ["Te", "1a", 0.7951, 0.5859, 0.3857], ["O", "1a", 0.0569, 0.4746, 0.1795], ["O", "1a", 0.1736, 0.0466, 0.6515], ["O", "1a", 0.4223, 0.1193, 0.1815], ["O", "1a", 0.5995, 0.7678, 0.6544], ["O", "1a", 0.6901, 0.7505, 0.1725], ["O", "1a", 0.8855, 0.472, 0.6578]], "relaxed_in": "r²SCAN+U (U = 2.5 eV on Fe)", "starting_structure": "a calculated one from the Alexandria database"}, "ground_state": {"method": "r²SCAN+U", "program": "dft", "energy_above_hull_meV_per_atom": 61, "magnetic_order": "antiferromagnetic"}, "notes_on_the_results": {"notes": ["Holes: 29.5 mₑ at 15° from the normal to the ac plane, 93 at 16° from a and 190 at 22° from the normal to the ab plane, with a harmonic mean of 60. Their density-of-states mass, with all bands and valleys, is 25.5 mₑ. At the edge's own wavevector, the next band of its spin lies 1.38 eV lower. Among the states within 0.1 eV of the edge, that vertical distance falls to about 1.19 eV.", "The magnetic cell is twice as large as the crystal's primitive cell. That folds the bands, so the next band can be the same one, brought from another wavevector."], "on_the_method": {"known_error": "We have no test on magnets or on bands as narrow as its holes', whose masses depend strongly on the functional and the U, and whose real carriers often hop as small polarons."}}, "run_times": {"this_property": ["r²SCAN+U single point with band energies, 5 runs (20 atoms, 196 k-points, spin-polarised): from 64 s (bands at 120 k-points) to 1.9 min (bands at 320 k-points) on 16 vCPUs (AMD EPYC), summing to 7.5 min.", "BoltzTraP2, band interpolation and Boltzmann transport (20 atoms, 4 bands, 425 irreducible k-points): 6 s on 4 vCPUs (Intel Xeon).", "Together these used 2.0 vCPU-hours."]}}